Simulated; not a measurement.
{"formula": "Y2Rh2CuSi3", "space_group": "Amm2", "property": "surface energy and work function", "of": {"face": "(1 0 0)", "terminations": ["YRhSi2, with YRhCuSi at 2.02 Å beneath it as cut", "YRhCuSi, with YRhSi2 at 2.02 Å beneath it as cut"]}, "method": {"name": "r²SCAN on a slab", "program": "dft", "known_error": "In our r²SCAN tests, work functions were 0.2 eV too low on average and up to 0.7 (37 faces of 16 crystals), and five elements' mean surface energies within 21% of measurement; compounds' are untested."}, "notes": ["The surface stress is rough: in our test on one face of a metal, it went from 0.8 to 1.9 N/m with the mesh and the thickness.", "The slab's two sides differ, so its energy and stress are their means, and any pair of numbers is in the order of the terminations.", "The slab is bare and stoichiometric. A learned potential (PET-OMat) chose its cut and starting positions, from which r²SCAN relaxed it, with its middle held. A reconstruction may have been missed, and no other thickness was tried."], "structure": {"cell": {"a": 4.041, "b": 4.026, "c": 16.835}, "sites": [["Y", "2a", 0, 0, 0], ["Y", "2b", 0.5, 0, 0.2058], ["Rh", "2a", 0, 0, 0.3529], ["Rh", "2b", 0.5, 0, 0.8522], ["Cu", "2a", 0, 0, 0.6365], ["Si", "2a", 0, 0, 0.7755], ["Si", "2b", 0.5, 0, 0.4284], ["Si", "2b", 0.5, 0, 0.5709]], "relaxed_in": "r²SCAN", "starting_structure": "a guess, made by putting other elements into another crystal's structure, and relaxing or resizing it with learned potentials", "slab": {"atoms": 24, "thickness_A": 12.1, "surface_cell": {"a": 4.03, "b": 8.65, "gamma": 103.5}}}, "values": {"mean_surface_energy_J_per_m2": 1.99, "work_function_eV": [4.22, 3.96], "mean_tensile_surface_stress_averaged_over_directions_N_per_m": 1.2, "outer_atoms_move_out_from_slab_middle_A": [{"Y": -0.06, "Rh": -0.09, "Si": 0.04}, {"Y": -0.13, "Rh": -0.09, "Cu": -0.07, "Si": 0.18}]}, "ground_state": {"method": "r²SCAN", "program": "dft", "energy_above_hull_meV_per_atom": 0, "magnetic_order": "none"}, "notes_on_the_results": {"notes": ["The cut breaks 17.7 Y–Si (3.08 to 3.10 Å), 5.9 Rh–Rh (2.85 Å), 5.9 Rh–Si (2.39 to 2.40 Å), 5.9 Y–Cu (3.08 Å), 5.9 Y–Rh (3.20 to 3.21 Å) and 3.0 Cu–Si (2.30 Å) bonds per nm², for the two new faces together."]}, "run_times": {"this_property": ["The learned potential PET-OMat, first guess at the structure, which DFT may not use (8 atoms): 12 s on 4 vCPUs (AMD EPYC).", "The learned potential PET-OMat, screening and relaxations of candidate slabs, 4 runs (at most 112 atoms): from 24 s (1 face) to 3.0 min (14 faces) on 16 vCPUs, summing to 4.7 min.", "r²SCAN relaxation in a fixed cell, 5 runs (cell with vacuum): from 23 s (16 atoms, 81 k-points, 4 steps) to 2.4 min (24 atoms, 45 k-points, 6 steps) on 16 vCPUs (Intel Xeon), summing to 6.0 min.", "r²SCAN single point, 9 runs: from 29 s (16 atoms, 196 k-points, cell with vacuum) to 2.1 min (24 atoms, 98 k-points, cell with vacuum) on 16 vCPUs (Intel Xeon), summing to 8.8 min.", "Together these used 5.2 vCPU-hours.", "These runs were for 5 cuts of its faces together."]}}